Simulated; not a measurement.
{"formula": "NaLiMnTe2", "space_group": "P3m1", "property": "effective masses", "method": {"name": "r²SCAN+rVV10 without spin–orbit coupling or phonons, as the bare bands' conductivity masses, averaged over each edge's carriers at 300 K", "program": "The DFT code and BoltzTraP2 26.3.1", "known_error": "We have no test on magnets, whose masses depend strongly on the functional."}, "notes": ["A carrier's mass is the harmonic mean over directions.", "The distance to the next band is the least at one k-point, among the states within 0.1 eV of the edge.", "The masses are averaged over magnetic domains.", "Spin–orbit coupling on its heavy atoms can change the masses markedly.", "The moments are held in their order, which a real crystal may have lost at 300 K. Another order, even of nearly the same energy, can halve or double a heavy mass.", "The remaining notes are on the crystal's structure and ground state.", "A non-collinear magnetic order, of which none was calculated, may be lower.", "Without a U, the gap in r²SCAN+rVV10 of a compound with moments on an open d shell can be several times too narrow.", "With spin–orbit coupling a gap in r²SCAN+rVV10 is usually too narrow, so it needn't be nearer the real one than the gap without.", "r²SCAN+rVV10 can choose the wrong magnetic order, or give one to a crystal that really has none."], "structure": {"cell": {"a": 4.523, "c": 7.513}, "sites": [["Na", "1a", 0, 0, 0], ["Li", "1b", "1/3", "2/3", 0.3365], ["Mn", "1c", "2/3", "1/3", 0.5923], ["Te", "1b", "1/3", "2/3", 0.7204], ["Te", "1c", "2/3", "1/3", 0.2347]], "relaxed_in": "r²SCAN+rVV10", "starting_structure": "a calculated one, made by putting other elements into a structure from the Materials Project or the Crystallography Open Database and relaxing it with the learned potential PET-OMat"}, "values": {"electron_mass_mₑ": 1.5, "electron_masses_by_direction_mₑ": {"in the ab plane": 1.0, "along c": 12}, "electron_density_of_states_mass_mₑ": 3.4, "effective_density_of_conduction_states_at_300_K_per_cm3": 1.6e+20, "distance_to_the_next_conduction_band_of_its_spin_eV": 0.08, "hole_mass_mₑ": 0.86, "hole_masses_by_direction_mₑ": {"in the ab plane": 0.65, "along c": 2.4}, "hole_density_of_states_mass_mₑ": 1.3, "effective_density_of_valence_states_at_300_K_per_cm3": 3.9e+19, "distance_to_the_next_valence_band_of_its_spin_eV": 0.1}, "ground_state": {"method": "r²SCAN+rVV10", "program": "dft", "energy_above_hull_meV_per_atom": 0, "magnetic_order": "antiferromagnetic"}, "notes_on_the_results": {"notes": ["The magnetic cell is twice as large as the crystal's primitive cell. That folds the bands, so the next band can be the same one, brought from another wavevector."]}, "run_times": {"this_property": ["r²SCAN+rVV10 single point with band energies, 7 runs (10 atoms, 144 k-points, spin-polarised): from 11 s (bands at 1 k-point) to 49 s (bands at 320 k-points) on 16 vCPUs, summing to 3.4 min.", "BoltzTraP2, band interpolation and Boltzmann transport (10 atoms, 14 bands, 779 irreducible k-points): 35 s on 4 vCPUs (AMD EPYC).", "Together these used 56 vCPU-minutes."]}}